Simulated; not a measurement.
{"formula": "PbNb2O6", "space_group": "R3", "property": "large polarons", "method": {"name": "r²SCAN, by Fröhlich's model and Feynman's solution of it, from the band masses, the Born charges and the vibrations at Γ", "program": "dft", "known_error": "In our tests on six simple semiconductors and halides, the electrons' coupling lay within 20% of the value that follows from measurements in five (listed by Devreese, arXiv:cond-mat/0004497) and was half of it in CuCl (whose measured phonon we took from memory), and holes, edges of d or f bands and compounds of Pb, Bi or Po weren't tested."}, "notes": ["The values leave out spin–orbit coupling.", "The remaining notes are on the crystal's structure and ground state.", "The crystal's structure is within 0.1 Å of space group R-3.", "In a wide-gap oxide of Ti, V, Nb, Ta, Mo or W, the gap in r²SCAN is typically 0 to 15% below the measured edge of absorption, by our tests."], "caution": "Some of these results are doubtful; see the notes after them.", "values": {"electron_frohlich_coupling": null, "electron_polaron_binding_meV": null, "electron_polaron_mass_m_e": null, "hole_frohlich_coupling": null, "hole_polaron_binding_meV": null, "hole_polaron_mass_m_e": null, "mean_longitudinal_polar_phonon_meV": null}, "structure": {"cell": {"a": 10.515, "c": 11.62}, "sites": [["Pb", "3a", 0, 0, 0], ["Pb", "3a", 0, 0, 0.3177], ["Pb", "3a", 0, 0, 0.6392], ["Nb", "9b", 0.0043, 0.6526, 0.838], ["Nb", "9b", 0.0186, 0.3377, 0.1352], ["O", "9b", 0.0017, 0.2806, 0.3173], ["O", "9b", 0.0283, 0.5143, 0.4545], ["O", "9b", 0.0546, 0.669, 0.9892], ["O", "9b", 0.0951, 0.1908, 0.1304], ["O", "9b", 0.1808, 0.362, 0.5184], ["O", "9b", 0.1917, 0.0962, 0.5099]], "relaxed_in": "r²SCAN", "starting_structure": "a calculated one from the Materials Project"}, "ground_state": {"method": "r²SCAN", "program": "dft", "energy_above_hull_meV_per_atom": 0, "magnetic_order": "none"}, "notes_on_the_results": {"notes": ["A vibration at Γ is imaginary, at 43i cm⁻¹, so the crystal would distort. That vibration's kinetic energy is 84% Pb and 12% O. The model can't be solved with that vibration. ε∞, which doesn't depend on the vibrations, is 5.48."]}, "run_times": {"this_property": ["r²SCAN DFPT Γ-point phonons, permittivity and Born charges with their ground state (27 atoms, 32 k-points, further k-points of its own for the field's response): 89 s on 16 vCPUs (AMD EPYC).", "r²SCAN single point with band energies, 2 runs (27 atoms, 32 k-points, bands at 189 k-points): 94 to 95 s each on 16 vCPUs (Intel Xeon).", "Together these used 74 vCPU-minutes."]}}